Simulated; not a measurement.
{"formula": "BaNb2O3(PO4)2", "space_group": "R-3c", "property": "Seebeck coefficient against doping and temperature", "of": {"carriers": "holes"}, "method": {"name": "Boltzmann equation at a constant relaxation time, on r²SCAN's bands with spin–orbit coupling", "program": "The DFT code and BoltzTraP2 26.3.1", "known_error": "In our only tests with gaps over 1 eV in r²SCAN, on three oxides and TiCoSb, whose gaps reach 2.2 eV, it fell short of all 14 measured coefficients, typically by a third. Our checks add no k-points between the lines that a note describes, so a value can occasionally be off by several times what they show, above all where many bands cross near an edge, as in a supercell."}, "notes": ["Each mass is that of one parabolic band with as many holes and the same conductivity or Seebeck coefficient.", "The values without an axis are for grains of all orientations side by side.", "While one sign of carrier conducts, the coefficient depends on how the relaxation time changes with energy, and not on its length. The second set of values has scattering in proportion to the density of states, which in doped crystals missed measurements by more, nearly always falling short, and sometimes had the wrong sign.", "Doping only moves the Fermi level in the static crystal's bands, which is crude at 10²¹ per cm³. Phonon drag and polarons are left out, and whether the crystal can be so doped or so heated isn't calculated.", "The remaining notes are on the crystal's structure and ground state.", "In a wide-gap oxide of Ti, V, Nb, Ta, Mo or W, the gap in r²SCAN is typically 0 to 15% below the measured edge of absorption, by our tests."], "caution": "Some of these results are doubtful; see the notes after them.", "values": {"net_doping_per_cm3": [1e+18, 1e+19, 1e+20, 1e+21], "seebeck_coefficient_microvolt_per_K": {"300 K": [720, 522, 330, 167], "600 K": [815, 617, 419, 225], "900 K": [852, 653, 455, 257]}, "seebeck_coefficient_with_scattering_by_density_of_states_microvolt_per_K": {"300 K": [607, 409, 215, 67], "600 K": [756, 558, 362, 188], "900 K": [824, 626, 429, 239]}, "seebeck_coefficient_by_axis_microvolt_per_K": {"a": {"300 K": [743, 545, 352, 184], "600 K": [827, 629, 431, 235], "900 K": [856, 658, 459, 260]}, "c": {"300 K": [null, null, null, null], "600 K": [null, null, null, null], "900 K": [null, null, null, null]}}, "conductivity_over_relaxation_time_1e18_per_ohm_m_s": {"300 K": [0.0033, 0.032, 0.31, 2.4], "600 K": [0.002, 0.02, 0.2, 1.8], "900 K": [0.0016, 0.016, 0.16, 1.5]}, "conductivity_over_relaxation_time_by_axis_1e18_per_ohm_m_s": {"a": {"300 K": [0.0032, 0.032, 0.31, 2.7], "600 K": [0.0023, 0.023, 0.23, 2.2], "900 K": [0.0019, 0.019, 0.19, 1.8]}, "c": {"300 K": [null, null, null, null], "600 K": [null, null, null, null], "900 K": [null, null, null, null]}}, "fermi_level_below_the_valence_band_top_eV": {"300 K": [-0.15, -0.09, -0.03, 0.04], "600 K": [-0.38, -0.26, -0.14, -0.01], "900 K": [-0.62, -0.44, -0.26, -0.07]}, "conductivity_mass_in_electron_masses": {"300 K": [8.6, 8.7, 9.1, 12], "600 K": [14, 14, 14, 15], "900 K": [18, 18, 18, 19]}, "seebeck_mass_in_electron_masses": {"300 K": [5.8, 5.8, 6.0, 7.1], "600 K": [6.0, 6.0, 6.0, 5.9], "900 K": [5.3, 5.3, 5.3, 5.2]}, "highest_power_factor_over_relaxation_time_1e10_W_per_m_K2_s": {"300 K": 6.8, "600 K": 9.3, "900 K": 10}, "doping_at_that_power_factor_per_cm3": {"300 K": 1e+21, "600 K": 1e+21, "900 K": 1e+21}, "seebeck_coefficient_at_that_power_factor_microvolt_per_K": {"300 K": 167, "600 K": 225, "900 K": 257}, "gap_of_these_bands_eV": 3.09}, "structure": {"cell": {"a": 5.089, "c": 59.069}, "sites": [["Ba", "6b", 0, 0, 0], ["Nb", "12c", 0, 0, 0.0656], ["P", "12c", 0, 0, 0.2009], ["O", "12c", 0, 0, 0.1754], ["O", "18e", 0.3856, 0, 0.25], ["O", "36f", 0.0138, 0.4339, 0.3765]], "relaxed_in": "r²SCAN", "starting_structure": "a calculated one from the Materials Cloud three-dimensional crystals database, as copied in the data set Massive Atomic Diversity"}, "ground_state": {"method": "r²SCAN", "program": "dft", "energy_above_hull_meV_per_atom": 0, "magnetic_order": "none"}, "notes_on_the_results": {"notes": ["The holes are so heavy that they may hop rather than move in bands, which the calculation assumes.", "The bands have a gap of 3.09 eV, against a gap of 3.12 eV without spin–orbit coupling.", "The sums count the calculated bands' states within 1.2 eV of the band edges, with BoltzTraP2's limit on the Fermi function's argument (fd._FD_XMAX) set to 60. For the second set, our script finds the mean squared velocity at each energy in bins of 0.005 meV, on up to eight randomly shifted k-meshes.", "BoltzTraP2 interpolated the bands from 545 k-points that symmetry leaves distinct, and misses further points near the edges by about 1 meV. The crystal's lattice planes lie up to 19.7 Å apart, so each k-point near a band edge was put on a line of 16 across the zone, at right angles to those planes. As a check, the sums were repeated with lines of half as many, and with a Fourier series that is smoother from one line to the next, each time with other random shifts. That changes the given tables of Seebeck coefficients and conductivities by 4% or less, with a coefficient's size taken as at least 86 μV/K and at most 500. Any that it changes by over 5%, or doesn't give, is null, as is an axis's coefficient wherever its conductivity is. So is any mass or power factor that rests on one, or itself changes by over 10%, or whose best doping isn't settled.", "The highest power factor is sought among the dopings of 10¹⁷ to 10²¹ per cm³ that give the coefficient the carriers' own sign, and leave the Fermi level within 0.5 eV of the gap. At 300, 600 and 900 K it is still rising at one of those limits."]}, "run_times": {"this_property": ["r²SCAN+SOC single point with band energies, 2 runs (32 atoms, 25 k-points): 28 s (bands at 16 k-points) and 72 s (bands at 72 k-points) on 16 vCPUs (AMD EPYC).", "r²SCAN+SOC single point with band energies, 3 runs (32 atoms, 25 k-points): from 1.7 min (bands at 163 k-points) to 4.4 min (bands at 164 k-points) on 16 vCPUs, summing to 10 min.", "BoltzTraP2, band interpolation and Boltzmann transport, 3 runs (32 atoms, 24 bands): from 38 s (277 irreducible k-points) to 73 s (545 irreducible k-points) on 4 vCPUs (AMD EPYC), summing to 3.0 min.", "Together these used 3.4 vCPU-hours."]}}